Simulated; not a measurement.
{"formula": "TlPaBr6", "space_group": "C2/m", "property": "orbital make-up of the electronic states", "method": {"name": "r²SCAN+rVV10, with Löwdin's projections of the states", "program": "our DFT code", "known_error": "In our tests on 61 crystals, our DFT code and VASP agreed within 0.05 eV on a centre and 1 point on a share nine times in ten, but another choice of orbitals often changes a share by 10 to 60% of itself, and typically moves a centre by 0.1 eV, or by 0.3 for an early metal's d and 0.7 for a metal's p."}, "notes": ["Our DFT code projects the states on free atoms' orbitals, made orthogonal by Löwdin's method, and our own script averages over energy, so counts and shares are approximate.", "A shell's centre is the mean energy of the middle 80% of its filled states, over all its element's atoms, and its marks are the means around their 10% and 90% points. Its count includes its share of the bonds, so a formally empty shell has one too.", "Energies are from the valence-band top, and states are counted down to −12 eV, or −17 for Tl 6s, Tl 6p, Pa 6d and Br 4p. A shell may have gaps between its marks, so its centre is a mean and needn't be a level. Weight in a distant band can pull a mark far out, and the centre too.", "In reality the 5f states of Pa are much changed by spin–orbit coupling and by correlation, which are left out, so their figures are only a rough guide.", "The shares of the highest filled and the lowest empty state are means over any states that are degenerate with them. Those within 0.3 eV can differ, since a flatter band nearby can outweigh that state.", "The rest of the states lies in shells that aren't named, such as most elements' outer s, or in no orbital, as between the atoms. Most metals' empty p shells aren't projected on, so their neighbours' counts and shares take in part of that weight.", "The d shell of Pa is wide enough to take in part of the neighbours' states, so its weight in the filled states can be too high.", "These states are calculated without spin–orbit coupling, which would split Br 4p and Tl 6p.", "The remaining notes are on the crystal's structure and ground state.", "Few compounds of Pa have been made, so a missing competing phase is likelier than usual.", "Where empty 5f levels set the gap, that in r²SCAN+rVV10 can be far narrower than a hybrid functional's, and we haven't tested it against measurement.", "With spin–orbit coupling a gap in r²SCAN+rVV10 is usually too narrow, so it needn't be nearer the real one than the gap without."], "caution": "The crystal's structure or ground state is in some doubt; see the notes after the results.", "values": {"filled_shells": {"Tl 6s": {"electrons_per_atom": 2.0, "centre_eV": -3.22, "lower_mark_eV": -4.3, "upper_mark_eV": -0.4}, "Tl 6p": {"electrons_per_atom": 0.7, "centre_eV": null, "lower_mark_eV": null, "upper_mark_eV": -1.1}, "Pa 6d": {"electrons_per_atom": 2.6, "centre_eV": null, "lower_mark_eV": null, "upper_mark_eV": -1.4}, "Pa 5f": {"electrons_per_atom": 1.6, "centre_eV": -1.0, "lower_mark_eV": -1.7, "upper_mark_eV": -0.5}, "Br 4p": {"electrons_per_atom": 5.2, "centre_eV": -1.35, "lower_mark_eV": -2.6, "upper_mark_eV": -0.4}}, "shares_within_0.3_eV_of_the_valence_band_top_percent": {"Br 4p": 92, "Tl 6s": 4, "Pa 5f": 2, "Pa 6d": 1, "the rest": 1}, "shares_within_0.3_eV_of_the_conduction_band_bottom_percent": {"Pa 5f": 94, "Br 4p": 5, "Tl 6p": 1, "the rest": 1}, "shares_of_the_highest_filled_state_percent": {"Br 4p": 99, "Pa 6d": 1}, "shares_of_the_lowest_empty_state_percent": {"Pa 5f": 99}}, "structure": {"cell": {"a": 7.941, "b": 11.09, "c": 6.864, "beta": 104.37}, "sites": [["Tl", "2a", 0, 0, 0], ["Pa", "2d", 0, 0.5, 0.5], ["Br", "4i", 0.2228, 0, 0.6603], ["Br", "8j", 0.1561, 0.3286, 0.7654]], "relaxed_in": "r²SCAN+rVV10", "starting_structure": "a calculated one from the Alexandria database"}, "ground_state": {"method": "r²SCAN+rVV10", "program": "our DFT code", "energy_above_hull_meV_per_atom": 0, "magnetic_order": "none"}, "notes_on_the_results": {"notes": ["Part of Tl 6p lies far down, among the s bands, which pull its lower mark down to −13.5 eV, and can pull its centre too, which comes out at −3.91 eV, so neither is given as a value.", "Part of Pa 6d lies far down, among the s bands, which pull its lower mark down to −13.7 eV, and can pull its centre too, which comes out at −3.91 eV, so neither is given as a value.", "The remaining notes are on the crystal's structure and ground state.", "The crystal's relaxation moved far from the starting structure."]}, "run_times": {"this_property": ["Our DFT code, r²SCAN+rVV10 single point with density of states (8 atoms, 4×4×4 k-mesh, 9×9×9 k-mesh for the density of states): 27 s on 16 vCPUs (Intel Xeon)."]}}